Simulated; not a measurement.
{"material": "amorphous Sb₃₆As₁₄Se₅₀", "nominal_atomic_percent": {"As": 14.0, "Sb": 36.0, "Se": 50.0}, "how_its_cells_were_made": "A learned potential (a NEP) cooled 6 melts of about 100 atoms (starting temperature 1200 K) at 0.7 K/ps, under 0.3 GPa, and another, PET-MAD, annealed them. VASP, in r²SCAN+rVV10 without spin, then relaxed each glass's atoms and volume at 0 K. The melts were cooled under a load, which was chosen to bring six trial glasses near their measured densities. So fast a quench leaves more disorder than a real glass has, and the composition may really crystallise or unmix.", "cell": "Number 3 of 6. One cell's values scatter about the glass's.", "atoms_in_the_cell": {"As": 14, "Sb": 36, "Se": 50}, "structure": {"method": "A learned potential's quench, last relaxed in r²SCAN+rVV10 by our DFT code.", "cubic_cell_side_angstrom": 14.446, "positions_angstrom": {"As": [[12.69, 10.42, 9.77], [6.45, 0.97, 11.67], [9.58, 8.71, 5.78], [4.1, 1.91, 7.33], [6.85, 5.0, 4.15], [1.04, 0.02, 6.23], [13.17, 13.98, 0.81], [10.17, 6.61, 4.65], [12.75, 2.57, 0.84], [0.11, 5.21, 14.07], [0.22, 6.66, 5.63], [0.89, 4.29, 5.87], [13.13, 3.45, 13.06], [1.68, 1.65, 7.94]], "Sb": [[13.82, 9.35, 4.12], [3.84, 8.66, 1.88], [12.3, 4.62, 2.58], [9.88, 12.39, 0.31], [1.47, 4.99, 11.79], [6.37, 13.17, 8.93], [2.04, 12.47, 0.73], [2.76, 10.85, 5.69], [11.72, 8.33, 0.6], [8.82, 4.71, 5.96], [13.38, 3.16, 9.09], [1.41, 0.64, 10.44], [6.45, 5.74, 9.49], [11.32, 8.34, 10.94], [10.09, 12.42, 7.81], [10.99, 5.02, 12.58], [5.9, 14.25, 4.42], [7.43, 9.07, 11.57], [1.77, 3.39, 0.71], [7.71, 2.91, 2.74], [13.29, 1.19, 5.06], [14.06, 12.83, 7.86], [3.55, 9.2, 12.44], [10.21, 1.71, 0.68], [5.94, 11.72, 14.2], [6.27, 9.45, 7.79], [12.41, 6.54, 7.13], [7.72, 10.87, 3.14], [0.08, 11.04, 11.68], [4.69, 0.84, 0.26], [1.85, 7.36, 7.7], [9.84, 1.37, 10.32], [3.36, 4.93, 5.14], [8.16, 6.95, 2.85], [12.34, 11.86, 3.33], [4.95, 5.47, 14.16]], "Se": [[0.56, 10.45, 6.95], [12.49, 11.51, 0.59], [4.73, 11.18, 9.08], [5.09, 7.97, 9.55], [13.84, 7.79, 1.99], [12.03, 12.93, 6.06], [11.2, 12.28, 10.18], [1.69, 10.33, 3.36], [12.29, 2.91, 6.75], [9.72, 9.56, 12.74], [8.41, 9.9, 9.32], [5.81, 7.91, 0.23], [3.08, 14.43, 2.07], [4.69, 11.16, 1.99], [9.43, 0.45, 7.9], [2.0, 9.03, 0.02], [13.11, 7.99, 12.84], [10.55, 3.12, 3.72], [7.79, 1.45, 4.93], [0.21, 3.22, 3.79], [7.84, 6.47, 11.58], [8.01, 6.65, 7.63], [10.84, 14.35, 13.32], [13.27, 0.69, 9.95], [0.51, 14.15, 13.71], [0.02, 13.49, 2.87], [3.43, 5.21, 7.75], [10.59, 5.91, 0.67], [6.86, 13.92, 0.85], [7.53, 2.51, 10.11], [2.95, 3.06, 12.79], [5.16, 2.82, 1.85], [3.06, 5.61, 1.47], [9.21, 3.27, 13.25], [6.62, 8.66, 4.1], [4.69, 0.32, 10.15], [9.84, 13.52, 2.55], [3.75, 12.48, 13.02], [3.73, 2.34, 4.99], [4.58, 14.06, 6.75], [7.16, 12.11, 5.37], [10.88, 3.76, 9.78], [11.7, 9.08, 6.87], [13.53, 6.75, 9.43], [10.11, 9.84, 3.65], [3.67, 8.46, 6.06], [1.55, 9.12, 10.75], [1.64, 12.53, 10.02], [7.64, 13.36, 11.43], [3.66, 6.44, 11.99]]}}, "density": {"method": "The volume that VASP's r²SCAN+rVV10 gave after the learned potential's quench.", "known_error": "It was about 4% under the measured density in 32 chalcogenide glasses and films.", "g_per_cm3": 5.17}, "thermal_conductivity": {"method": "Calculated by the harmonic theory of Allen and Feldman, in r²SCAN+rVV10 without spin, by our plane-wave PAW DFT code. That relaxed the cell's atoms again at its volume, to 0.003 eV/Å, and found its force constants by perturbation theory, at 300 eV and Γ. They were interpolated to 4×4×4 wavevectors, with the long-ranged forces of the Born charges. A mode's diffusivity sums its couplings to the others by the heat flux, and we gave that sum's delta function a Gaussian's standard deviation of 0.34 meV, which is four spacings of the lower half of the modes. The modes have Bose–Einstein statistics, and the structure is frozen at every temperature. Anharmonicity, the long free paths of sound waves, any electrons' heat and a film's interfaces are left out.", "known_error": "It usually reads low, and it failed its check on changes. For about 35 chalcogenide glasses and films at room temperature, it gave a median of about 0.75 of the measured value, and 0.6 to 1.15 for eight in ten. Most bulk selenides read about 0.7, as did Ge₂Sb₂Te₅, the best-measured film, while one laboratory's films and two Te-rich glasses mostly read high. It followed the changes among bulk Ge–Ga–Se glasses, but among like tellurides it did worse than assuming none. Other temperatures are unchecked, and many such glasses soften or crystallise below 600 K.", "at_300_k_w_per_m_k": 0.167, "along_x_y_and_z_at_300_k_w_per_m_k": [0.165, 0.189, 0.147], "by_temperature_w_per_m_k": {"100 K": 0.149, "150 K": 0.159, "200 K": 0.164, "250 K": 0.166, "300 K": 0.167, "400 K": 0.168, "500 K": 0.169, "600 K": 0.169}}, "dielectric_response": {"method": "Perturbation theory in r²SCAN+rVV10 by our DFT code, on one shifted k-point, with the ions' part from the harmonic modes at Γ. One soft mode can dominate that part in a cell.", "known_error": "These weren't checked against measurements, and defect levels in a quenched cell's gap can inflate them. In 99 chalcogenide cells the electronic constant was a median 6% above that of a method in VASP, and the static one 9%. In this cell, the program warned that the k-points may be too few for this response.", "electronic_dielectric_constant": 11.6, "static_dielectric_constant": 25.0, "mean_born_charges_e": {"As": 0.29, "Sb": 2.81, "Se": -2.11}}, "run_times": ["r²SCAN+rVV10 relaxation, perturbation theory with a field and Allen–Feldman sums in our DFT code (100 atoms): 1,106 s on 16 vCPUs (AMD EPYC)."]}